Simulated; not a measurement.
{"material": "CuAl₂ on H-terminated diamond(001)", "family": "contacts to diamond", "design": {"semiconductor": "diamond", "face": "(001)", "contact": "CuAl2", "termination": "H"}, "name": "CuAl₂ on H-terminated diamond(001)", "semiconductor": "diamond", "semiconductor_face": "(001)", "contact": "CuAl2", "contact_structure": "relaxed from COD 9012196", "contact_space_group": "I4/mcm", "spin": "none, so any magnetic order is left out", "terminating_element": "H", "segregated_element": null, "method": "Periodic cells of alternating semiconductor and contact, each with two interfaces and its own orientation of the contact, which takes the strain. The learned potential PET-MAD chose each cell's endings and arrangement. Our DFT code then relaxed all but the semiconductor's middle in r²SCAN (PAW, 480 eV). A barrier joins r²SCAN's Fermi level to the bulk's HSE06 band edges through the electrostatic potential in that middle, with spin–orbit coupling in the valence edge. It and the interface energy are means of the cell's two interfaces. The interface energy is against the bulk semiconductor and the strained contact, whose strain energy is the learned potential's, at the chemical potentials given, which are in the middle of any range that is left free, and against the pure element for any added atoms. That with no reservoir has each cell at the potentials that favour it least, of those that the two crystals allow. A relaxation has settled once its forces are under 0.12 eV/Å and the next step promises under 0.03 eV, or once they are under 0.35 eV/Å and two steps have gained under 0.03 eV.", "check_against_measurements": {"summary": "This method failed its comparison with measurements on such contacts. Against published hole barriers of 38 contacts on bare or terminated diamond, it was 0.62 eV off (root mean square), and 0.31 eV too high on average. The difference between two contacts or terminations was 0.66 eV off, which ties with the 0.67 eV of predicting none. Compounds and interface energies are unchecked. That comparison came before terminated faces were made to keep their order, and a rerun of most of those cases was no better. The calculated gap is 5.30 eV, against a measured 5.47 (as quoted by Baumann and Nemanich, Journal of Applied Physics 83, 2072, 1998). So these values are this method's, and aren't known to be a real contact's.", "properties": {}}, "notes": ["every interface is clean and at 0 K; the search lets the outer 3 to 4 Å of each crystal mix, which for a reactive metal can take up most or all of the contact, as that may be only 11 Å thick", "the search is short and can miss the lowest arrangement, and the barriers have no image lowering or band bending", "the k-mesh is shifted to leave out the zone's centre, so states at a band's very edge aren't sampled; a negative barrier means that the Fermi level lies in the band, and its size is rough", "VASP supplied the band edges' small steps from the k-mesh to the true extrema, and the spin–orbit shift", "each face has one terminating atom for each of its outer atoms, and the search favoured arrangements that keep that layer on it under the contact"], "caution": "Some of these results are doubtful; see the notes after them.", "electron_barrier_eV": 4.94, "hole_barrier_eV": 0.36, "hse06_band_gap_eV": 5.3, "interface_energy_J_per_m2": 1.33, "interface_energy_with_no_reservoir_J_per_m2": 1.33, "values_are": "means over the cells", "cells_without_a_result": 0, "barrier_standard_error_eV": 0.1, "barrier_standard_error_is": "from the 0.14 eV by which such a contact's cells usually scatter", "chemical_potentials_against_the_elements_eV": {"C": 0.0, "Cu": -0.24, "Al": -0.12}, "cells": [{"contact_face": "(101)", "contact_strains_percent": [6.5, 3.3], "area_angstrom2": 50.7, "formula": "C160H16Al32Cu16", "electron_barrier_eV": 4.94, "hole_barrier_eV": 0.36, "interface_energy_J_per_m2": 1.36, "k_mesh": [6, 4, 1], "largest_force_eV_per_angstrom": 0.197, "relaxation_settled": true, "thickest_mixed_layer_angstrom": 0.0, "contact_atoms": 48, "contact_atoms_over_3.6_angstrom_from_the_semiconductors": 48, "structure_from_the_learned_potential": {"lattice_angstrom": [[-5.035, 0.0, 0.0], [-2.518, -10.071, 0.0], [1.833, 4.075, 37.558]], "species": ["Al", "Al", "Cu", "Cu", "Al", "Al", "Al", "Al", "Cu", "Cu", "Al", "Al", "H", "H", "H", "H", "H", "H", "H", "H", "C", "C", "C", "C", "C", "C", "C", "C", "C", "C", "C", "C", "C", "C", "C", "C", "C", "C", "C", "C", "C", "C", "C", "C", "C", "C", "C", "C", "C", "C", "C", "C", "C", "C", "C", "C", "C", "C", "C", "C", "C", "C", "C", "C", "C", "C", "C", "C", "C", "C", "C", "C", "C", "C", "C", "C", "C", "C", "C", "C", "C", "C", "C", "C", "C", "C", "C", "C", "C", "C", "C", "C", "C", "C", "C", "C", "C", "C", "C", "C", "C", "C", "C", "C", "C", "C", "C", "C", "C", "C", "C", "C", "C", "C", "C", "C", "C", "C", "C", "C", "C", "C", "C", "C", "C", "C", "C", "C", "C", "C", "C", "C", "C", "C", "C", "C", "C", "C", "C", "C", "C", "C", "C", "C", "C", "C", "C", "C", "C", "C", "C", "C", "C", "C", "C", "C", "C", "C", "C", "C", "C", "C", "C", "C", "C", "C", "C", "C", "C", "C", "C", "C", "C", "C", "C", "C", "C", "C", "C", "C", "H", "H", "H", "H", "H", "H", "H", "H", "Al", "Al", "Cu", "Cu", "Al", "Al", "Al", "Al", "Cu", "Cu", "Al", "Al", "Al", "Al", "Cu", "Cu", "Al", "Al", "Al", "Al", "Cu", "Cu", "Al", "Al", "Al", "Al", "Cu", "Cu", "Al", "Al", "Al", "Al", "Cu", "Cu", "Al", "Al"], "cartesian_positions_angstrom": [[-4.986, -0.924, -14.268], [-6.242, -5.956, -14.272], [-3.747, -5.287, -13.826], [-2.49, -0.256, -13.826], [-2.589, -2.972, -13.473], [-3.846, -8.016, -13.471], [-5.11, -3.647, -12.462], [-6.367, -8.688, -12.458], [-5.128, -6.319, -12.048], [-3.873, -1.279, -12.039], [-1.295, -1.258, -11.82], [-2.549, -6.3, -11.826], [-3.763, -10.063, -8.941], [-3.774, -5.019, -8.946], [-6.29, -5.03, -8.941], [-6.3, -10.054, -8.947], [-1.249, -2.53, -8.944], [-3.769, -7.565, -8.948], [-6.29, -7.576, -8.949], [-3.779, -2.525, -8.945], [-3.776, -9.62, -7.942], [-3.774, -4.585, -7.943], [-6.295, -8.006, -7.945], [-1.256, -2.97, -7.943], [-1.259, -4.589, -7.943], [-6.293, -9.623, -7.943], [-3.772, -8.004, -7.948], [-3.776, -2.965, -7.944], [-5.033, -9.976, -7.132], [-2.516, -2.619, -7.128], [-2.516, -4.942, -7.128], [-5.031, -7.652, -7.131], [-5.033, -4.935, -7.128], [-2.516, -7.644, -7.13], [-2.519, -9.974, -7.131], [-5.035, -2.614, -7.127], [-5.035, -6.295, -6.322], [-5.036, -1.259, -6.317], [-2.517, -1.257, -6.318], [-2.515, -6.296, -6.311], [-2.517, -3.78, -6.14], [-5.036, -3.776, -6.137], [-2.513, -8.808, -6.14], [-5.034, -8.814, -6.142], [-1.261, -1.256, -5.391], [-6.288, -6.294, -5.389], [-3.776, -6.296, -5.39], [-3.774, -1.259, -5.388], [-1.261, -3.772, -5.288], [-3.776, -3.776, -5.287], [-3.777, -8.813, -5.287], [-6.291, -8.812, -5.287], [-3.776, -5.045, -4.454], [-3.779, -2.509, -4.45], [-1.258, -0.013, -4.449], [-1.261, -2.504, -4.448], [-6.294, -7.542, -4.453], [-6.292, -5.042, -4.451], [-3.779, -0.009, -4.448], [-3.774, -7.542, -4.445], [-5.036, -10.071, -3.561], [-5.036, -7.553, -3.561], [-5.036, -5.036, -3.561], [-2.518, -10.071, -3.561], [-2.518, -7.553, -3.561], [-2.518, -5.036, -3.561], [-2.518, -2.518, -3.561], [-5.036, -2.518, -3.561], [-5.036, -8.812, -2.67], [-5.036, -6.294, -2.67], [-5.036, -3.777, -2.67], [-2.518, -8.812, -2.67], [-2.518, -6.294, -2.67], [-2.518, -3.777, -2.67], [-2.518, -1.259, -2.67], [-5.036, -1.259, -2.67], [-1.259, -1.259, -1.78], [-3.777, -8.812, -1.78], [-3.777, -6.294, -1.78], [-3.777, -1.259, -1.78], [-6.294, -8.812, -1.78], [-6.294, -6.294, -1.78], [-1.259, -3.777, -1.78], [-3.777, -3.777, -1.78], [-3.777, -10.071, -0.89], [-3.777, -7.553, -0.89], [-3.777, -5.036, -0.89], [-3.777, 0.0, -0.89], [-6.294, -7.553, -0.89], [-6.294, -5.036, -0.89], [-1.259, -2.518, -0.89], [-3.777, -2.518, -0.89], [-5.036, -2.518, 0.0], [-2.518, -10.071, 0.0], [-2.518, -7.553, 0.0], [-2.518, -2.518, 0.0], [-5.036, -10.071, 0.0], [-5.036, -7.553, 0.0], [-5.036, -5.036, 0.0], [-2.518, -5.036, 0.0], [-5.036, -1.259, 0.89], [-2.518, -8.812, 0.89], [-2.518, -6.294, 0.89], [-2.518, -1.259, 0.89], [-5.036, -8.812, 0.89], [-5.036, -6.294, 0.89], [-5.036, -3.777, 0.89], [-2.518, -3.777, 0.89], [-3.777, -3.777, 1.78], [-3.777, -1.259, 1.78], [-6.294, -8.812, 1.78], [-1.259, -3.777, 1.78], [-1.259, -1.259, 1.78], [-3.777, -8.812, 1.78], [-3.777, -6.294, 1.78], [-6.294, -6.294, 1.78], [-3.777, -2.518, 2.67], [-6.294, -10.071, 2.67], [-6.294, -7.553, 2.67], [-1.259, -2.518, 2.67], [-3.777, -10.071, 2.67], [-3.777, -7.553, 2.67], [-3.777, -5.036, 2.67], [-1.259, -5.036, 2.67], [-2.518, -5.036, 3.561], [-2.518, -2.518, 3.561], [-5.036, -10.071, 3.561], [-5.036, -5.036, 3.561], [-5.036, -2.518, 3.561], [-2.518, -10.071, 3.561], [-2.518, -7.553, 3.561], [-5.036, -7.553, 3.561], [-2.52, -6.281, 4.45], [-2.521, -3.79, 4.45], [-5.037, -6.282, 4.447], [-2.517, -1.246, 4.451], [-2.518, -8.826, 4.452], [-5.039, -1.245, 4.452], [-5.038, -3.791, 4.449], [-5.039, -8.826, 4.45], [-3.78, -6.276, 5.335], [-3.78, -3.794, 5.337], [-6.295, -6.274, 5.335], [-3.777, -1.245, 5.335], [-1.26, -1.249, 5.338], [-3.78, -8.827, 5.337], [-1.26, -3.8, 5.336], [-6.297, -8.828, 5.338], [-3.777, -2.519, 6.174], [-6.3, -7.551, 6.171], [-1.26, -2.525, 6.175], [-3.78, -7.552, 6.174], [-1.258, -0.005, 6.278], [-6.297, -10.071, 6.276], [-6.296, -5.037, 6.281], [-3.783, -5.035, 6.284], [-5.04, -7.557, 7.029], [-5.035, -2.516, 7.029], [-2.523, -7.554, 7.032], [-2.519, -2.518, 7.033], [-5.042, -5.038, 7.208], [0.0, 0.003, 7.205], [-5.039, -10.075, 7.204], [-2.519, -5.036, 7.205], [-2.524, -6.388, 8.015], [-2.515, -1.355, 8.02], [-5.036, -3.682, 8.015], [-5.04, -6.394, 8.016], [-5.037, -8.722, 8.017], [-2.522, -8.717, 8.02], [-2.519, -3.683, 8.017], [-5.037, -1.35, 8.016], [-3.782, -8.36, 8.83], [-1.259, -3.325, 8.831], [-3.781, -6.745, 8.828], [-3.78, -1.711, 8.827], [-6.302, -6.744, 8.824], [-6.294, -8.361, 8.827], [-3.776, -3.327, 8.825], [-1.256, -1.707, 8.83], [-3.784, -8.802, 9.828], [-3.782, -1.27, 9.828], [-6.302, -6.309, 9.826], [-1.26, -3.758, 9.834], [-3.777, -6.314, 9.833], [-1.248, -1.272, 9.832], [-3.778, -3.761, 9.828], [-6.294, -8.798, 9.829], [-4.394, -5.092, 12.702], [-3.127, -0.057, 12.699], [-0.552, -0.036, 12.922], [-1.817, -5.071, 12.924], [-5.614, -2.699, 13.331], [-6.87, -7.735, 13.332], [-3.105, -3.375, 14.355], [-4.361, -8.411, 14.354], [-3.194, -6.101, 14.704], [-1.934, -1.066, 14.704], [-4.468, -0.404, 15.145], [-5.728, -5.438, 15.147], [-1.948, -7.846, 16.176], [-0.688, -2.81, 16.177], [-3.172, -2.102, 16.54], [-4.432, -7.137, 16.54], [-4.413, -9.806, 16.843], [-3.154, -4.77, 16.844], [-4.484, -0.447, 17.967], [-5.743, -5.482, 17.968], [-4.452, -3.128, 18.323], [-5.711, -8.163, 18.322], [-1.935, -2.437, 18.732], [-3.194, -7.472, 18.731], [-4.42, -9.916, 19.702], [-3.161, -4.881, 19.703], [-5.686, -4.187, 20.114], [-6.945, -9.223, 20.112], [-4.402, -1.83, 20.467], [-5.661, -6.867, 20.468], [-1.957, -2.546, 21.595], [-3.216, -7.581, 21.592], [-1.931, -5.214, 21.898], [-0.672, -0.177, 21.897], [-4.411, -4.513, 22.255], [-5.669, -9.546, 22.253]]}, "structure_relaxed_in_r2scan": {"lattice_angstrom": [[-5.035, 0.0, 0.0], [-2.518, -10.071, 0.0], [1.839, 4.088, 37.628]], "species": ["Al", "Al", "Cu", "Cu", "Al", "Al", "Al", "Al", "Cu", "Cu", "Al", "Al", "H", "H", "H", "H", "H", "H", "H", "H", "C", "C", "C", "C", "C", "C", "C", "C", "C", "C", "C", "C", "C", "C", "C", "C", "C", "C", "C", "C", "C", "C", "C", "C", "C", "C", "C", "C", "C", "C", "C", "C", "C", "C", "C", "C", "C", "C", "C", "C", "C", "C", "C", "C", "C", "C", "C", "C", "C", "C", "C", "C", "C", "C", "C", "C", "C", "C", "C", "C", "C", "C", "C", "C", "C", "C", "C", "C", "C", "C", "C", "C", "C", "C", "C", "C", "C", "C", "C", "C", "C", "C", "C", "C", "C", "C", "C", "C", "C", "C", "C", "C", "C", "C", "C", "C", "C", "C", "C", "C", "C", "C", "C", "C", "C", "C", "C", "C", "C", "C", "C", "C", "C", "C", "C", "C", "C", "C", "C", "C", "C", "C", "C", "C", "C", "C", "C", "C", "C", "C", "C", "C", "C", "C", "C", "C", "C", "C", "C", "C", "C", "C", "C", "C", "C", "C", "C", "C", "C", "C", "C", "C", "C", "C", "C", "C", "C", "C", "C", "C", "H", "H", "H", "H", "H", "H", "H", "H", "Al", "Al", "Cu", "Cu", "Al", "Al", "Al", "Al", "Cu", "Cu", "Al", "Al", "Al", "Al", "Cu", "Cu", "Al", "Al", "Al", "Al", "Cu", "Cu", "Al", "Al", "Al", "Al", "Cu", "Cu", "Al", "Al", "Al", "Al", "Cu", "Cu", "Al", "Al"], "cartesian_positions_angstrom": [[-4.999, -0.919, -14.266], [-6.259, -5.954, -14.266], [-3.748, -5.268, -13.821], [-2.488, -0.233, -13.821], [-2.573, -2.949, -13.498], [-3.833, -7.984, -13.498], [-5.099, -3.606, -12.481], [-6.359, -8.642, -12.481], [-5.127, -6.319, -12.08], [-3.867, -1.283, -12.079], [-1.302, -1.265, -11.827], [-2.562, -6.301, -11.828], [-3.778, -10.052, -8.948], [-3.778, -5.014, -8.946], [-6.296, -5.012, -8.946], [-6.298, -10.055, -8.95], [-1.262, -2.538, -8.946], [-3.78, -7.578, -8.945], [-6.295, -7.578, -8.942], [-3.78, -2.537, -8.949], [-3.779, -9.626, -7.939], [-3.777, -4.586, -7.938], [-6.295, -8.005, -7.935], [-1.26, -2.964, -7.939], [-1.262, -4.586, -7.938], [-6.296, -9.627, -7.943], [-3.779, -8.003, -7.936], [-3.781, -2.964, -7.942], [-5.038, -9.981, -7.131], [-2.521, -2.61, -7.133], [-2.519, -4.95, -7.131], [-5.037, -7.645, -7.126], [-5.037, -4.942, -7.13], [-2.519, -7.641, -7.13], [-2.519, -9.981, -7.134], [-5.038, -2.605, -7.132], [-5.037, -6.292, -6.325], [-5.038, -1.257, -6.325], [-2.521, -1.26, -6.325], [-2.52, -6.295, -6.316], [-2.518, -3.779, -6.145], [-5.035, -3.772, -6.142], [-2.52, -8.813, -6.144], [-5.038, -8.815, -6.14], [-1.261, -1.258, -5.396], [-6.292, -6.293, -5.392], [-3.782, -6.295, -5.392], [-3.78, -1.259, -5.395], [-1.259, -3.776, -5.295], [-3.776, -3.778, -5.294], [-3.777, -8.814, -5.296], [-6.297, -8.813, -5.295], [-3.776, -5.044, -4.45], [-3.776, -2.51, -4.452], [-1.259, -0.008, -4.452], [-1.259, -2.509, -4.452], [-6.295, -7.546, -4.452], [-6.295, -5.042, -4.45], [-3.776, -0.009, -4.451], [-3.776, -7.548, -4.452], [-5.036, -10.071, -3.561], [-5.036, -7.553, -3.561], [-5.036, -5.036, -3.561], [-2.518, -10.071, -3.561], [-2.518, -7.553, -3.561], [-2.518, -5.036, -3.561], [-2.518, -2.518, -3.561], [-5.036, -2.518, -3.561], [-5.036, -8.812, -2.67], [-5.036, -6.294, -2.67], [-5.036, -3.777, -2.67], [-2.518, -8.812, -2.67], [-2.518, -6.294, -2.67], [-2.518, -3.777, -2.67], [-2.518, -1.259, -2.67], [-5.036, -1.259, -2.67], [-1.259, -1.259, -1.78], [-3.777, -8.812, -1.78], [-3.777, -6.294, -1.78], [-3.777, -1.259, -1.78], [-6.294, -8.812, -1.78], [-6.294, -6.294, -1.78], [-1.259, -3.777, -1.78], [-3.777, -3.777, -1.78], [-3.777, -10.071, -0.89], [-3.777, -7.553, -0.89], [-3.777, -5.036, -0.89], [-3.777, 0.0, -0.89], [-6.294, -7.553, -0.89], [-6.294, -5.036, -0.89], [-1.259, -2.518, -0.89], [-3.777, -2.518, -0.89], [-5.036, -2.518, 0.0], [-2.518, -10.071, 0.0], [-2.518, -7.553, 0.0], [-2.518, -2.518, 0.0], [-5.036, -10.071, 0.0], [-5.036, -7.553, 0.0], [-5.036, -5.036, 0.0], [-2.518, -5.036, 0.0], [-5.036, -1.259, 0.89], [-2.518, -8.812, 0.89], [-2.518, -6.294, 0.89], [-2.518, -1.259, 0.89], [-5.036, -8.812, 0.89], [-5.036, -6.294, 0.89], [-5.036, -3.777, 0.89], [-2.518, -3.777, 0.89], [-3.777, -3.777, 1.78], [-3.777, -1.259, 1.78], [-6.294, -8.812, 1.78], [-1.259, -3.777, 1.78], [-1.259, -1.259, 1.78], [-3.777, -8.812, 1.78], [-3.777, -6.294, 1.78], [-6.294, -6.294, 1.78], [-3.777, -2.518, 2.67], [-6.294, -10.071, 2.67], [-6.294, -7.553, 2.67], [-1.259, -2.518, 2.67], [-3.777, -10.071, 2.67], [-3.777, -7.553, 2.67], [-3.777, -5.036, 2.67], [-1.259, -5.036, 2.67], [-2.518, -5.036, 3.561], [-2.518, -2.518, 3.561], [-5.036, -10.071, 3.561], [-5.036, -5.036, 3.561], [-5.036, -2.518, 3.561], [-2.518, -10.071, 3.561], [-2.518, -7.553, 3.561], [-5.036, -7.553, 3.561], [-2.519, -6.28, 4.453], [-2.516, -3.791, 4.452], [-5.037, -6.28, 4.453], [-2.52, -1.245, 4.452], [-2.52, -8.826, 4.453], [-5.035, -1.245, 4.452], [-5.038, -3.791, 4.453], [-5.033, -8.826, 4.452], [-3.778, -6.282, 5.344], [-3.777, -3.789, 5.342], [-6.296, -6.282, 5.344], [-3.777, -1.246, 5.345], [-1.26, -1.245, 5.342], [-3.777, -8.823, 5.347], [-1.26, -3.79, 5.346], [-6.294, -8.824, 5.34], [-3.778, -2.518, 6.182], [-6.293, -7.554, 6.181], [-1.26, -2.516, 6.182], [-3.775, -7.552, 6.186], [-1.255, -0.0, 6.29], [-6.291, -10.069, 6.288], [-6.291, -5.036, 6.291], [-3.776, -5.035, 6.288], [-5.036, -7.555, 7.032], [-5.037, -2.516, 7.032], [-2.514, -7.552, 7.031], [-2.519, -2.516, 7.031], [-5.032, -5.036, 7.22], [0.004, 0.002, 7.217], [-5.032, -10.072, 7.215], [-2.517, -5.034, 7.216], [-2.516, -6.384, 8.023], [-2.516, -1.35, 8.025], [-5.038, -3.684, 8.024], [-5.033, -6.388, 8.025], [-5.03, -8.723, 8.024], [-2.515, -8.719, 8.025], [-2.517, -3.684, 8.023], [-5.033, -1.348, 8.025], [-3.774, -8.365, 8.837], [-1.26, -3.326, 8.835], [-3.773, -6.744, 8.834], [-3.775, -1.707, 8.833], [-6.294, -6.743, 8.834], [-6.29, -8.364, 8.832], [-3.777, -3.328, 8.832], [-1.257, -1.705, 8.834], [-3.773, -8.79, 9.846], [-3.777, -1.281, 9.842], [-6.295, -6.316, 9.841], [-1.261, -3.754, 9.842], [-3.772, -6.315, 9.841], [-1.256, -1.277, 9.841], [-3.775, -3.755, 9.84], [-6.291, -8.791, 9.839], [-4.382, -5.092, 12.697], [-3.123, -0.057, 12.697], [-0.558, -0.039, 12.946], [-1.816, -5.074, 12.947], [-5.618, -2.75, 13.348], [-6.878, -7.787, 13.348], [-3.109, -3.408, 14.364], [-4.369, -8.444, 14.365], [-3.196, -6.125, 14.687], [-1.937, -1.089, 14.688], [-4.461, -0.405, 15.133], [-5.72, -5.441, 15.134], [-1.948, -7.825, 16.205], [-0.689, -2.789, 16.204], [-3.176, -2.141, 16.539], [-4.434, -7.176, 16.539], [-4.396, -9.844, 16.868], [-3.137, -4.809, 16.867], [-4.468, -0.47, 17.984], [-5.727, -5.506, 17.984], [-4.451, -3.125, 18.359], [-5.71, -8.16, 18.359], [-1.938, -2.434, 18.736], [-3.197, -7.47, 18.736], [-4.425, -9.908, 19.76], [-3.166, -4.873, 19.76], [-5.688, -4.182, 20.136], [-6.947, -9.217, 20.136], [-4.412, -1.8, 20.511], [-5.67, -6.835, 20.512], [-1.966, -2.497, 21.627], [-3.224, -7.532, 21.628], [-1.928, -5.165, 21.956], [-0.669, -0.13, 21.956], [-4.414, -4.516, 22.29], [-5.673, -9.552, 22.291]]}}, {"contact_face": "(310)", "contact_strains_percent": [6.2, 4.9], "area_angstrom2": 50.7, "formula": "C160H16Al28Cu14", "electron_barrier_eV": 4.93, "hole_barrier_eV": 0.36, "interface_energy_J_per_m2": 1.3, "k_mesh": [6, 4, 1], "largest_force_eV_per_angstrom": 0.257, "relaxation_settled": true, "thickest_mixed_layer_angstrom": 0.0, "contact_atoms": 42, "contact_atoms_over_3.6_angstrom_from_the_semiconductors": 42, "structure_from_the_learned_potential": {"lattice_angstrom": [[-5.035, 0.0, 0.0], [-2.518, -10.071, 0.0], [0.245, 2.964, 35.624]], "species": ["Al", "Al", "Cu", "Cu", "Al", "Al", "Al", "Al", "Cu", "Cu", "Al", "Al", "H", "H", "H", "H", "H", "H", "H", "H", "C", "C", "C", "C", "C", "C", "C", "C", "C", "C", "C", "C", "C", "C", "C", "C", "C", "C", "C", "C", "C", "C", "C", "C", "C", "C", "C", "C", "C", "C", "C", "C", "C", "C", "C", "C", "C", "C", "C", "C", "C", "C", "C", "C", "C", "C", "C", "C", "C", "C", "C", "C", "C", "C", "C", "C", "C", "C", "C", "C", "C", "C", "C", "C", "C", "C", "C", "C", "C", "C", "C", "C", "C", "C", "C", "C", "C", "C", "C", "C", "C", "C", "C", "C", "C", "C", "C", "C", "C", "C", "C", "C", "C", "C", "C", "C", "C", "C", "C", "C", "C", "C", "C", "C", "C", "C", "C", "C", "C", "C", "C", "C", "C", "C", "C", "C", "C", "C", "C", "C", "C", "C", "C", "C", "C", "C", "C", "C", "C", "C", "C", "C", "C", "C", "C", "C", "C", "C", "C", "C", "C", "C", "C", "C", "C", "C", "C", "C", "C", "C", "C", "C", "C", "C", "C", "C", "C", "C", "C", "C", "H", "H", "H", "H", "H", "H", "H", "H", "Al", "Al", "Cu", "Cu", "Al", "Al", "Al", "Al", "Cu", "Cu", "Al", "Al", "Al", "Al", "Cu", "Cu", "Al", "Al", "Al", "Al", "Cu", "Cu", "Al", "Al", "Al", "Al", "Cu", "Cu", "Al", "Al"], "cartesian_positions_angstrom": [[-5.606, -6.74, -14.279], [-3.083, -0.348, -14.29], [-1.82, -2.519, -13.675], [-4.337, -2.52, -13.672], [-3.081, -4.778, -13.466], [-3.08, -8.193, -13.35], [-5.601, -4.386, -12.487], [-0.563, -0.663, -12.411], [-4.355, -6.483, -12.095], [-1.811, -6.485, -12.091], [-5.592, -8.676, -12.147], [-3.078, -1.31, -11.776], [-1.258, -5.021, -8.943], [-3.774, -7.572, -8.946], [-6.292, -7.574, -8.944], [-6.291, -10.052, -8.934], [-3.779, -2.534, -8.949], [-3.771, -5.014, -8.944], [-1.263, -2.539, -8.938], [-3.78, -10.056, -8.942], [-1.257, -4.587, -7.94], [-3.775, -8.005, -7.942], [-3.781, -2.966, -7.945], [-6.291, -9.616, -7.933], [-6.292, -8.002, -7.938], [-3.775, -4.583, -7.94], [-3.778, -9.621, -7.939], [-1.262, -2.974, -7.936], [-2.523, -2.612, -7.131], [-2.518, -9.973, -7.127], [-5.038, -2.612, -7.13], [-5.034, -4.943, -7.13], [-2.517, -7.647, -7.127], [-5.033, -7.648, -7.126], [-2.516, -4.945, -7.13], [-5.034, -9.974, -7.122], [-5.037, -1.26, -6.314], [-2.515, -6.296, -6.309], [-2.52, -1.261, -6.31], [-5.032, -6.295, -6.31], [-5.036, -3.778, -6.143], [-2.515, -3.778, -6.144], [-2.52, -8.809, -6.138], [-5.036, -8.809, -6.134], [-3.78, -1.261, -5.388], [-6.291, -6.297, -5.385], [-1.26, -1.256, -5.387], [-3.774, -6.295, -5.385], [-1.259, -3.775, -5.294], [-6.297, -8.814, -5.291], [-3.775, -3.776, -5.295], [-3.776, -8.812, -5.289], [-6.294, -5.043, -4.451], [-3.777, -5.044, -4.449], [-6.295, -7.546, -4.446], [-1.258, -0.008, -4.447], [-1.259, -2.508, -4.45], [-3.777, -0.013, -4.45], [-3.776, -2.508, -4.449], [-3.776, -7.544, -4.446], [-5.036, -10.071, -3.561], [-5.036, -7.553, -3.561], [-5.036, -5.036, -3.561], [-2.518, -10.071, -3.561], [-2.518, -7.553, -3.561], [-2.518, -5.036, -3.561], [-2.518, -2.518, -3.561], [-5.036, -2.518, -3.561], [-5.036, -8.812, -2.67], [-5.036, -6.294, -2.67], [-5.036, -3.777, -2.67], [-2.518, -8.812, -2.67], [-2.518, -6.294, -2.67], [-2.518, -3.777, -2.67], [-2.518, -1.259, -2.67], [-5.036, -1.259, -2.67], [-1.259, -1.259, -1.78], [-3.777, -8.812, -1.78], [-3.777, -6.294, -1.78], [-3.777, -1.259, -1.78], [-6.294, -8.812, -1.78], [-6.294, -6.294, -1.78], [-1.259, -3.777, -1.78], [-3.777, -3.777, -1.78], [-3.777, -10.071, -0.89], [-3.777, -7.553, -0.89], [-3.777, -5.036, -0.89], [-3.777, 0.0, -0.89], [-6.294, -7.553, -0.89], [-6.294, -5.036, -0.89], [-1.259, -2.518, -0.89], [-3.777, -2.518, -0.89], [-5.036, -2.518, 0.0], [-2.518, -10.071, 0.0], [-2.518, -7.553, 0.0], [-2.518, -2.518, 0.0], [-5.036, -10.071, 0.0], [-5.036, -7.553, 0.0], [-5.036, -5.036, 0.0], [-2.518, -5.036, 0.0], [-5.036, -1.259, 0.89], [-2.518, -8.812, 0.89], [-2.518, -6.294, 0.89], [-2.518, -1.259, 0.89], [-5.036, -8.812, 0.89], [-5.036, -6.294, 0.89], [-5.036, -3.777, 0.89], [-2.518, -3.777, 0.89], [-3.777, -3.777, 1.78], [-3.777, -1.259, 1.78], [-6.294, -8.812, 1.78], [-1.259, -3.777, 1.78], [-1.259, -1.259, 1.78], [-3.777, -8.812, 1.78], [-3.777, -6.294, 1.78], [-6.294, -6.294, 1.78], [-3.777, -2.518, 2.67], [-6.294, -10.071, 2.67], [-6.294, -7.553, 2.67], [-1.259, -2.518, 2.67], [-3.777, -10.071, 2.67], [-3.777, -7.553, 2.67], [-3.777, -5.036, 2.67], [-1.259, -5.036, 2.67], [-2.518, -5.036, 3.561], [-2.518, -2.518, 3.561], [-5.036, -10.071, 3.561], [-5.036, -5.036, 3.561], [-5.036, -2.518, 3.561], [-2.518, -10.071, 3.561], [-2.518, -7.553, 3.561], [-5.036, -7.553, 3.561], [-5.034, -3.79, 4.448], [-2.517, -1.245, 4.45], [-2.516, -8.825, 4.449], [-5.035, -1.246, 4.449], [-2.517, -3.79, 4.448], [-2.514, -6.281, 4.448], [-5.035, -6.28, 4.448], [-5.033, -8.826, 4.45], [-1.258, -3.788, 5.337], [-3.776, -3.792, 5.334], [-6.292, -8.827, 5.338], [-6.293, -6.281, 5.339], [-3.775, -8.825, 5.339], [-1.258, -1.245, 5.336], [-3.774, -6.281, 5.334], [-3.776, -1.244, 5.339], [-3.778, -7.552, 6.177], [-6.293, -7.555, 6.178], [-1.258, -2.515, 6.177], [-3.777, -2.521, 6.176], [-3.776, -10.074, 6.28], [-1.259, -5.034, 6.278], [-3.773, -5.035, 6.277], [-6.295, -10.069, 6.281], [-2.518, -2.521, 7.032], [-2.518, -7.556, 7.027], [-5.035, -2.518, 7.03], [-5.035, -7.556, 7.03], [-5.036, -10.071, 7.204], [-5.035, -0.003, 7.208], [-2.517, -5.04, 7.207], [-5.033, -5.037, 7.202], [-5.038, -1.355, 8.017], [-5.033, -6.39, 8.015], [-5.036, -8.72, 8.016], [-2.519, -3.686, 8.017], [-5.035, -3.684, 8.017], [-2.514, -8.72, 8.015], [-2.517, -6.393, 8.015], [-2.515, -1.353, 8.016], [-3.775, -6.745, 8.83], [-6.292, -8.365, 8.828], [-1.26, -3.324, 8.825], [-3.778, -1.716, 8.821], [-3.775, -3.331, 8.826], [-3.776, -8.362, 8.821], [-6.293, -6.75, 8.822], [-1.257, -1.707, 8.832], [-6.292, -8.799, 9.833], [-3.772, -6.31, 9.832], [-1.259, -3.761, 9.826], [-3.779, -1.28, 9.823], [-3.769, -3.768, 9.827], [-6.296, -6.316, 9.825], [-1.26, -1.272, 9.834], [-3.772, -8.792, 9.824], [-2.833, -4.901, 12.654], [-2.854, -7.605, 13.027], [-4.097, -9.802, 12.974], [-6.64, -9.8, 12.974], [-5.352, -5.536, 13.294], [-5.363, -1.827, 13.368], [-5.368, -8.084, 14.224], [-2.846, -1.434, 14.345], [-4.095, -3.689, 14.556], [-1.58, -3.689, 14.561], [-2.838, -5.868, 15.165], [-2.848, -9.541, 15.156], [-5.352, -2.096, 16.128], [-5.359, -5.357, 16.229], [-4.105, -7.707, 16.435], [-6.614, -7.707, 16.436], [-5.361, -9.996, 16.678], [-2.837, -3.374, 16.808], [-2.844, -5.982, 17.906], [-2.843, -9.416, 17.99], [-4.082, -1.623, 18.253], [-1.589, -1.62, 18.252], [-5.357, -3.902, 18.507], [-5.358, -7.335, 18.598], [-5.354, -9.942, 19.7], [-2.842, -3.32, 19.821], [-1.584, -5.61, 20.064], [-4.094, -5.607, 20.069], [-2.838, -7.964, 20.271], [-0.316, -1.15, 20.379]]}, "structure_relaxed_in_r2scan": {"lattice_angstrom": [[-5.035, 0.0, 0.0], [-2.518, -10.071, 0.0], [0.229, 2.855, 35.456]], "species": ["Al", "Al", "Cu", "Cu", "Al", "Al", "Al", "Al", "Cu", "Cu", "Al", "Al", "H", "H", "H", "H", "H", "H", "H", "H", "C", "C", "C", "C", "C", "C", "C", "C", "C", "C", "C", "C", "C", "C", "C", "C", "C", "C", "C", "C", "C", "C", "C", "C", "C", "C", "C", "C", "C", "C", "C", "C", "C", "C", "C", "C", "C", "C", "C", "C", "C", "C", "C", "C", "C", "C", "C", "C", "C", "C", "C", "C", "C", "C", "C", "C", "C", "C", "C", "C", "C", "C", "C", "C", "C", "C", "C", "C", "C", "C", "C", "C", "C", "C", "C", "C", "C", "C", "C", "C", "C", "C", "C", "C", "C", "C", "C", "C", "C", "C", "C", "C", "C", "C", "C", "C", "C", "C", "C", "C", "C", "C", "C", "C", "C", "C", "C", "C", "C", "C", "C", "C", "C", "C", "C", "C", "C", "C", "C", "C", "C", "C", "C", "C", "C", "C", "C", "C", "C", "C", "C", "C", "C", "C", "C", "C", "C", "C", "C", "C", "C", "C", "C", "C", "C", "C", "C", "C", "C", "C", "C", "C", "C", "C", "C", "C", "C", "C", "C", "C", "H", "H", "H", "H", "H", "H", "H", "H", "Al", "Al", "Cu", "Cu", "Al", "Al", "Al", "Al", "Cu", "Cu", "Al", "Al", "Al", "Al", "Cu", "Cu", "Al", "Al", "Al", "Al", "Cu", "Cu", "Al", "Al", "Al", "Al", "Cu", "Cu", "Al", "Al"], "cartesian_positions_angstrom": [[-5.57, -6.732, -14.16], [-3.071, -0.39, -14.152], [-1.815, -2.565, -13.534], [-4.335, -2.561, -13.542], [-3.063, -4.822, -13.306], [-3.055, -8.234, -13.235], [-5.587, -4.439, -12.382], [-0.577, -0.716, -12.237], [-4.325, -6.528, -11.987], [-1.78, -6.542, -11.991], [-5.554, -8.735, -12.066], [-3.09, -1.372, -11.64], [-1.259, -5.012, -8.961], [-3.776, -7.582, -8.957], [-6.296, -7.578, -8.955], [-6.294, -10.038, -8.944], [-3.776, -2.551, -8.952], [-3.781, -5.008, -8.956], [-1.259, -2.551, -8.954], [-3.775, -10.043, -8.945], [-1.261, -4.594, -7.95], [-3.778, -7.997, -7.942], [-3.777, -2.972, -7.939], [-6.292, -9.619, -7.933], [-6.294, -7.999, -7.943], [-3.778, -4.59, -7.945], [-3.776, -9.619, -7.936], [-1.257, -2.971, -7.942], [-2.518, -2.609, -7.135], [-2.516, -9.981, -7.13], [-5.034, -2.608, -7.133], [-5.038, -4.947, -7.139], [-2.517, -7.641, -7.134], [-5.037, -7.641, -7.132], [-2.519, -4.947, -7.139], [-5.034, -9.98, -7.128], [-5.036, -1.261, -6.318], [-2.517, -6.292, -6.322], [-2.517, -1.261, -6.318], [-5.036, -6.293, -6.321], [-5.034, -3.779, -6.143], [-2.52, -3.78, -6.144], [-2.518, -8.808, -6.139], [-5.036, -8.809, -6.138], [-3.777, -1.258, -5.393], [-6.294, -6.294, -5.396], [-1.258, -1.26, -5.394], [-3.776, -6.295, -5.394], [-1.259, -3.778, -5.296], [-6.295, -8.811, -5.292], [-3.776, -3.777, -5.295], [-3.777, -8.811, -5.291], [-6.295, -5.046, -4.448], [-3.776, -5.044, -4.448], [-6.295, -7.542, -4.447], [-1.259, -0.01, -4.449], [-1.258, -2.509, -4.448], [-3.777, -0.008, -4.447], [-3.777, -2.51, -4.449], [-3.776, -7.544, -4.445], [-5.036, -10.071, -3.561], [-5.036, -7.553, -3.561], [-5.036, -5.036, -3.561], [-2.518, -10.071, -3.561], [-2.518, -7.553, -3.561], [-2.518, -5.036, -3.561], [-2.518, -2.518, -3.561], [-5.036, -2.518, -3.561], [-5.036, -8.812, -2.67], [-5.036, -6.294, -2.67], [-5.036, -3.777, -2.67], [-2.518, -8.812, -2.67], [-2.518, -6.294, -2.67], [-2.518, -3.777, -2.67], [-2.518, -1.259, -2.67], [-5.036, -1.259, -2.67], [-1.259, -1.259, -1.78], [-3.777, -8.812, -1.78], [-3.777, -6.294, -1.78], [-3.777, -1.259, -1.78], [-6.294, -8.812, -1.78], [-6.294, -6.294, -1.78], [-1.259, -3.777, -1.78], [-3.777, -3.777, -1.78], [-3.777, -10.071, -0.89], [-3.777, -7.553, -0.89], [-3.777, -5.036, -0.89], [-3.777, 0.0, -0.89], [-6.294, -7.553, -0.89], [-6.294, -5.036, -0.89], [-1.259, -2.518, -0.89], [-3.777, -2.518, -0.89], [-5.036, -2.518, 0.0], [-2.518, -10.071, 0.0], [-2.518, -7.553, 0.0], [-2.518, -2.518, 0.0], [-5.036, -10.071, 0.0], [-5.036, -7.553, 0.0], [-5.036, -5.036, 0.0], [-2.518, -5.036, 0.0], [-5.036, -1.259, 0.89], [-2.518, -8.812, 0.89], [-2.518, -6.294, 0.89], [-2.518, -1.259, 0.89], [-5.036, -8.812, 0.89], [-5.036, -6.294, 0.89], [-5.036, -3.777, 0.89], [-2.518, -3.777, 0.89], [-3.777, -3.777, 1.78], [-3.777, -1.259, 1.78], [-6.294, -8.812, 1.78], [-1.259, -3.777, 1.78], [-1.259, -1.259, 1.78], [-3.777, -8.812, 1.78], [-3.777, -6.294, 1.78], [-6.294, -6.294, 1.78], [-3.777, -2.518, 2.67], [-6.294, -10.071, 2.67], [-6.294, -7.553, 2.67], [-1.259, -2.518, 2.67], [-3.777, -10.071, 2.67], [-3.777, -7.553, 2.67], [-3.777, -5.036, 2.67], [-1.259, -5.036, 2.67], [-2.518, -5.036, 3.561], [-2.518, -2.518, 3.561], [-5.036, -10.071, 3.561], [-5.036, -5.036, 3.561], [-5.036, -2.518, 3.561], [-2.518, -10.071, 3.561], [-2.518, -7.553, 3.561], [-5.036, -7.553, 3.561], [-5.036, -3.791, 4.45], [-2.519, -1.245, 4.448], [-2.519, -8.826, 4.45], [-5.034, -1.245, 4.45], [-2.517, -3.79, 4.448], [-2.519, -6.281, 4.449], [-5.036, -6.279, 4.451], [-5.036, -8.827, 4.451], [-1.26, -3.792, 5.338], [-3.776, -3.792, 5.337], [-6.296, -8.83, 5.339], [-6.296, -6.283, 5.339], [-3.777, -8.827, 5.34], [-1.26, -1.247, 5.336], [-3.776, -6.286, 5.34], [-3.776, -1.247, 5.338], [-3.779, -7.556, 6.18], [-6.296, -7.556, 6.179], [-1.261, -2.52, 6.177], [-3.775, -2.519, 6.178], [-3.776, -10.073, 6.288], [-1.26, -5.037, 6.286], [-3.773, -5.038, 6.287], [-6.296, -10.075, 6.289], [-2.518, -2.517, 7.03], [-2.52, -7.556, 7.027], [-5.036, -2.514, 7.028], [-5.037, -7.557, 7.028], [-5.037, -10.073, 7.215], [-5.036, -0.003, 7.217], [-2.515, -5.037, 7.217], [-5.035, -5.036, 7.212], [-5.033, -1.348, 8.026], [-5.036, -6.387, 8.019], [-5.035, -8.726, 8.023], [-2.518, -3.688, 8.021], [-5.035, -3.686, 8.02], [-2.518, -8.724, 8.021], [-2.518, -6.388, 8.019], [-2.519, -1.349, 8.025], [-3.777, -6.747, 8.823], [-6.293, -8.366, 8.828], [-1.26, -3.323, 8.824], [-3.776, -1.703, 8.833], [-3.776, -3.322, 8.825], [-3.777, -8.368, 8.83], [-6.296, -6.745, 8.827], [-1.257, -1.702, 8.832], [-6.292, -8.785, 9.84], [-3.777, -6.33, 9.835], [-1.257, -3.743, 9.837], [-3.778, -1.285, 9.845], [-3.78, -3.747, 9.835], [-6.296, -6.327, 9.838], [-1.255, -1.278, 9.841], [-3.778, -8.788, 9.843], [-2.805, -4.795, 12.58], [-2.87, -7.501, 13.015], [-4.093, -9.713, 12.93], [-6.64, -9.697, 12.933], [-5.318, -5.459, 13.184], [-5.349, -1.73, 13.323], [-5.366, -8.016, 14.185], [-2.838, -1.345, 14.251], [-4.084, -3.604, 14.476], [-1.563, -3.608, 14.486], [-2.826, -5.774, 15.101], [-2.847, -9.504, 15.107], [-5.354, -2.07, 16.083], [-5.338, -5.278, 16.138], [-4.096, -7.651, 16.357], [-6.606, -7.658, 16.359], [-5.348, -9.956, 16.686], [-2.839, -3.378, 16.755], [-2.828, -5.996, 17.877], [-2.833, -9.391, 17.957], [-4.082, -1.648, 18.198], [-1.588, -1.656, 18.202], [-5.353, -3.981, 18.453], [-5.359, -7.379, 18.529], [-5.348, -10.0, 19.648], [-2.839, -3.418, 19.722], [-1.583, -5.719, 20.047], [-4.092, -5.726, 20.046], [-2.848, -8.096, 20.272], [-0.316, -1.243, 20.318]]}}], "notes_on_the_results": {"notes": ["at hole barriers under 0.59 eV the Fermi level is inside r²SCAN's own valence band, whose holes may hold the barrier up"]}, "run_times": ["structure search with the learned potential PET-MAD, 2 runs (218 to 224 atoms): 1,245 to 1,888 s each on 16 vCPUs (AMD EPYC).", "r²SCAN relaxation in our DFT code, 2 runs (218 to 224 atoms): 382 to 1,058 s each on 16 vCPUs (Intel Xeon).", "r²SCAN single point in our DFT code, 2 runs (218 to 224 atoms): 1,193 to 1,338 s each on 16 vCPUs (Intel Xeon)."]}